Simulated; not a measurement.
{"formula": "C22H18O8", "space_group": "P-1", "property": "spin–orbit splittings at the band edges", "method": {"name": "r²SCAN with spin–orbit coupling", "program": "dft", "known_error": "In our tests on 11 semiconductors with no atom heavier than tellurium, r²SCAN's split-off energies were typically 5% under the measured ones (in Carrier and Wei, arXiv:cond-mat/0403409), while its gaps are usually too narrow, and its spin splittings have had only one test against measurement (Sakano et al., arXiv:1205.3005)."}, "notes": ["The bands, and so the gap, were made self-consistent with spin–orbit coupling, with no atom moved.", "The crystal has an inversion, which with time reversal keeps every level twofold, so no band's spins are split.", "Coordinates of k are in the reciprocal axes of the conventional cell.", "The remaining notes are on the crystal's structure and ground state.", "In a crystal of molecules, the gap in r²SCAN+rVV10 was typically 35 to 45% narrower than by G₀W₀ in our tests."], "structure": {"cell": {"a": 5.526, "b": 7.95, "c": 10.708, "alpha": 102.25, "beta": 104.45, "gamma": 96.95}, "sites": [["C", "2i", 0.0092, 0.147, 0.4499], ["C", "2i", 0.0589, 0.3305, 0.0923], ["C", "2i", 0.1051, 0.2106, 0.8752], ["C", "2i", 0.1103, 0.8612, 0.4508], ["C", "2i", 0.1185, 0.0092, 0.3995], ["C", "2i", 0.1322, 0.8991, 0.1594], ["C", "2i", 0.1788, 0.7766, 0.9423], ["C", "2i", 0.201, 0.3233, 1.0015], ["C", "2i", 0.2335, 0.7114, 0.4075], ["C", "2i", 0.2359, 0.0271, 0.2899], ["C", "2i", 0.2726, 0.8922, 0.067], ["H", "2i", 0.0155, 0.2622, 0.411], ["H", "2i", 0.1318, 0.4195, 0.1904], ["H", "2i", 0.2174, 0.2049, 0.805], ["H", "2i", 0.1864, 0.4908, 0.64], ["H", "2i", 0.2897, 0.7677, 0.8715], ["H", "2i", 0.3871, 0.4051, 0.0304], ["H", "2i", 0.449, 0.6158, 0.6781], ["H", "2i", 0.4563, 0.9773, 0.0962], ["H", "2i", 0.5112, 0.6424, 0.3433], ["O", "2i", 0.1535, 0.5624, 0.4121], ["O", "2i", 0.3643, 0.5108, 0.6934], ["O", "2i", 0.4057, 0.1524, 0.3095], ["O", "2i", 0.4311, 0.7521, 0.3663]], "relaxed_in": "r²SCAN+rVV10", "starting_structure": "a measured one from the Crystallography Open Database"}, "values": {"r²SCAN_gap_without_the_coupling_eV": 2.89, "r²SCAN_gap_with_the_coupling_eV": 2.89, "valence_top_at": "zone-boundary point k = (0.5, 0, 0)", "conduction_bottom_at": "zone-boundary point k = (0.5, 0, 0)", "valence_spin_splitting_meV": 0, "valence_spin_splitting_coefficient_α_eV_Å": 0, "conduction_spin_splitting_meV": 0, "conduction_spin_splitting_coefficient_α_eV_Å": 0}, "ground_state": {"method": "r²SCAN+rVV10", "program": "dft", "energy_above_hull_meV_per_atom": 192, "magnetic_order": "none"}, "notes_on_the_results": {"notes": ["Without the coupling, the valence edge at the zone-boundary point k = (0.5, 0, 0) has three levels within 202 meV. With it, the second pair of levels there lies 153 meV lower than the first, and the third 202 meV lower. The closest fit to one threefold level has a split-off energy of under 1 meV. That doesn't count as a value, since unrelated levels can fit so small an energy by chance.", "Without the coupling, the conduction edge isn't a threefold level that lies clear of the other bands, so it gets no split-off energy.", "The remaining notes are on the crystal's structure and ground state.", "Its volume ends 8% smaller than in the measured structure from which it began. The calculation leaves out thermal and zero-point expansion."]}, "run_times": {"this_property": ["r²SCAN single point, 2 runs (48 atoms): 5 s (24 k-points) and 13 s (96 k-points) on 16 vCPUs (AMD EPYC).", "r²SCAN single point with band energies, 3 runs (48 atoms, 24 k-points): from 8 s (bands at 30 k-points) to 16 s (bands at 114 k-points) on 16 vCPUs, summing to 36 s.", "r²SCAN+SOC single point with band energies (48 atoms, 24 k-points, with a search for the band edges over many further k-points): 17 s on 16 vCPUs (AMD EPYC).", "Together these used 19 vCPU-minutes."]}}